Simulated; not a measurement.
{"formula": "Y2Te2S", "space_group": "Ibam", "property": "electric field gradients and quadrupole couplings", "method": {"name": "r²SCAN+rVV10", "program": "dft", "known_error": "In our tests on 74 crystals, 83 quadrupole couplings of various elements lay typically 10% from the measured ones, and within 25% four times in five, though small ones can be far off."}, "notes": ["The gradients are for atoms at rest. Vzz is the tensor's principal value of largest size. A coupling is the size of eQVzz/h, for the isotope's tabulated quadrupole moment Q (Stone, IAEA, INDC(NDS)-0833, 2021).", "Spin–orbit coupling is left out, which can move the gradients at and beside Te. In our tests it moved some heavy elements' by next to nothing, and Bi's in Bi₂Se₃ by over half."], "caution": "Some of these results are doubtful; see the notes after them.", "values": {"sites": {"Y": {"Vzz_1e21_V_per_m2": -5.27, "asymmetry": 0.31}, "Te": {"Vzz_1e21_V_per_m2": 6.52, "asymmetry": 0.97}, "S": {"Vzz_1e21_V_per_m2": -3.43, "asymmetry": 0.45, "Vzz_axis": "along c", "isotope": "33S", "quadrupole_coupling_size_MHz": 5.75, "highest_NQR_line_MHz": 2.97}}}, "structure": {"cell": {"a": 7.928, "b": 11.557, "c": 6.384}, "sites": [["Y", "8j", 0.2335, 0.1002, 0], ["Te", "8j", 0.1274, 0.3524, 0], ["S", "4a", 0, 0, 0.25]], "relaxed_in": "r²SCAN+rVV10", "starting_structure": "a calculated one from the Alexandria database"}, "ground_state": {"method": "r²SCAN+rVV10", "program": "dft", "energy_above_hull_meV_per_atom": 60, "magnetic_order": "none"}, "notes_on_the_results": {"notes": ["By Löwdin's projections, S's p orbital along the axis of Vzz holds 1.61 electrons, and the two across it 1.59 each on average. These counts move charge from anions to cations, so they compare only between sites with like neighbours, and to about 0.03 electron. In our tests an imbalance of under 0.2 electron followed the gradient poorly.", "Where the asymmetry is near 1, Vzz's sign and axis say little.", "The remaining notes are on the crystal's structure and ground state.", "In r²SCAN+rVV10, a gap as narrow as this crystal's is often half the real one, or less."]}, "run_times": {"this_property": ["r²SCAN+rVV10 single point with electric field gradients (10 atoms, 144 k-points): 16 s on 4 vCPUs (AMD EPYC).", "r²SCAN+rVV10 single point (10 atoms, 144 k-points): 27 s on 4 vCPUs (AMD EPYC).", "Together these used 2.9 vCPU-minutes."]}}